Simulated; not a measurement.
{"formula": "Ta4Nb3V", "space_group": "P4/mmm", "property": "electric field gradients and quadrupole couplings", "method": {"name": "r²SCAN", "program": "dft", "known_error": "In our tests on 74 crystals, none a known magnet or with a U, 83 quadrupole couplings lay typically 10% from the measured ones, but small ones can be far off, and in four salts with nearly degenerate d orbitals Fe's Mössbauer splittings were mostly 1.6 to 3 times too large."}, "notes": ["The gradients are for atoms at rest. Vzz is the tensor's principal value of largest size. A coupling is the size of eQVzz/h, for the isotope's tabulated quadrupole moment Q (Stone, IAEA, INDC(NDS)-0833, 2021). A site's number counts its element's sites in the structure's order.", "Spin–orbit coupling is left out, which can move the gradients at and beside Ta. In our tests it moved some heavy elements' by next to nothing, and Bi's in Bi₂Se₃ by over half.", "The gradients are those of the magnetic state, whose order, uneven filling of the orbitals or slight distortion can give a site a gradient or an asymmetry that the structure's symmetry forbids. Where it makes a site's atoms differ, the largest is given. An NQR line leaves out the hyperfine field of that order, which would split it.", "The remaining notes are on the crystal's structure and ground state.", "r²SCAN can give a metal moments that are too large, or that the real one lacks, and can choose the wrong order."], "caution": "Some of these results are doubtful; see the notes after them.", "values": {"sites": {"Ta1": {"Vzz_1e21_V_per_m2": 1.99, "asymmetry": 0.0, "isotope": "181Ta", "quadrupole_coupling_size_MHz": 152, "highest_NQR_line_MHz": 32.6}, "Ta2": {"Vzz_1e21_V_per_m2": -1.77, "asymmetry": 0.0, "isotope": "181Ta", "quadrupole_coupling_size_MHz": 135, "highest_NQR_line_MHz": 29.0}, "Nb1": {"Vzz_1e21_V_per_m2": -0.41, "asymmetry": 0.0, "Vzz_axis": "along c", "isotope": "93Nb", "quadrupole_coupling_size_MHz": 3.2, "highest_NQR_line_MHz": 0.534}, "Nb2": {"Vzz_1e21_V_per_m2": -1.1, "asymmetry": 0.0, "Vzz_axis": "along c", "isotope": "93Nb", "quadrupole_coupling_size_MHz": 8.54, "highest_NQR_line_MHz": 1.42}, "V": {"Vzz_1e21_V_per_m2": -0.38, "asymmetry": 0.0, "isotope": "51V", "quadrupole_coupling_size_MHz": 0.479, "highest_NQR_line_MHz": 0.103}}}, "structure": {"cell": {"a": 3.284, "c": 13.046}, "sites": [["Ta", "2g", 0, 0, 0.1283], ["Ta", "2g", 0, 0, 0.3827], ["Nb", "1c", 0.5, 0.5, 0], ["Nb", "2h", 0.5, 0.5, 0.2549], ["V", "1d", 0.5, 0.5, 0.5]], "relaxed_in": "r²SCAN", "starting_structure": "a calculated one from the Alexandria database"}, "ground_state": {"method": "r²SCAN", "program": "dft", "energy_above_hull_meV_per_atom": 36, "magnetic_order": "antiferromagnetic"}, "notes_on_the_results": {"notes": ["At Nb1, a coarser mesh of k-points changes the gradient by 15%.", "By Löwdin's projections, Nb1's d orbitals hold 4.41 electrons, and dxy + dx²−y² − (dxz + dyz)/2 − dz² is −0.02, with z along the axis of Vzz; Nb2's d orbitals hold 4.45 electrons, and dxy + dx²−y² − (dxz + dyz)/2 − dz² is +0.01, with z along the axis of Vzz. These counts move charge from anions to cations, so they compare only between sites with like neighbours, and to about 0.03 electron. A positive imbalance makes Vzz more positive, but uneven p orbitals, which aren't counted, often outweigh it.", "At Ta1, Ta2 and V, a coarser mesh of k-points may change the gradient by up to a quarter, or by 0.04 × 10²¹ V/m² where it is small."]}, "run_times": {"this_property": ["r²SCAN single point with electric field gradients, 2 runs (16 atoms, spin-polarised): 23 s (324 k-points) and 40 s (726 k-points) on 16 vCPUs (AMD EPYC).", "r²SCAN single point (16 atoms, 324 k-points, spin-polarised): 29 s on 16 vCPUs (AMD EPYC).", "Together these used 25 vCPU-minutes."]}}